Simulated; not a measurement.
{"formula": "Na4PdTi3S8", "space_group": "Pm", "property": "band gap", "method": {"name": "HSE06, without phonons or spin–orbit coupling", "program": "dft", "known_error": "In our tests on 44 magnetic insulators of 3d metals, HSE06 missed the measured gap, mostly an edge of absorption, by 0.7 eV on average, and was usually too wide."}, "notes": ["Whether the gap is direct is left open, since the calculated cell is nearly 8 copies of a smaller one, whose bands it folds together.", "The remaining notes are on the crystal's structure and ground state.", "Without a U, r²SCAN can turn an insulating sulfide or selenide with moments into a metal, as r²SCAN did GaV₄S₈ in our tests, though most such metals had no gap in HSE06 either.", "r²SCAN can give a metal moments that are too large, or that the real one lacks, and can choose the wrong order."], "caution": "Some of these results are doubtful; see the notes after them.", "values": {"band_gap_eV": 0.3, "gap_type": null, "least_direct_gap_eV": null, "sizes_of_the_largest_moments_within_atomic_spheres_μB": {"Pd": 0.94, "Ti": 0.75, "S": 0.11}}, "structure": {"cell": {"a": 7.758, "b": 7.212, "c": 10.637, "beta": 95.53}, "sites": [["Na", "1a", 0, 0, 0], ["Na", "1a", 0.4922, 0, 0.5016], ["Na", "1b", 0.493, 0.5, 0.4994], ["Na", "1b", 0.9992, 0.5, 0.998], ["Na", "2c", 0.2482, 0.2488, 0.2502], ["Na", "2c", 0.7476, 0.2487, 0.7508], ["Pd", "1a", 0.9958, 0, 0.4998], ["Pd", "1b", 0.4999, 0.5, 0.0002], ["Ti", "1a", 0.5112, 0, 0.0098], ["Ti", "1b", 0.9822, 0.5, 0.4877], ["Ti", "2c", 0.2476, 0.2539, 0.7501], ["Ti", "2c", 0.7494, 0.2548, 0.2549], ["S", "1a", 0.0304, 0, 0.7406], ["S", "1a", 0.471, 0, 0.765], ["S", "1a", 0.5205, 0, 0.2385], ["S", "1a", 0.9662, 0, 0.2586], ["S", "1b", 0.0224, 0.5, 0.7362], ["S", "1b", 0.4662, 0.5, 0.7561], ["S", "1b", 0.5286, 0.5, 0.2438], ["S", "1b", 0.9768, 0.5, 0.2593], ["S", "2c", 0.2187, 0.255, 0.5174], ["S", "2c", 0.2771, 0.2463, 0.9821], ["S", "2c", 0.7211, 0.2461, 0.015], ["S", "2c", 0.77, 0.2532, 0.4868]], "relaxed_in": "r²SCAN", "starting_structure": "a calculated one from the Alexandria database"}, "ground_state": {"method": "r²SCAN", "program": "dft", "energy_above_hull_meV_per_atom": 58, "band_gap_eV": 0.0, "magnetic_order": "ferrimagnetic"}, "notes_on_the_results": {"notes": ["HSE06 can hold up moments and open a false gap in a compound of a 4d or 5d metal that is really a metal, as many ruthenates and molybdates are.", "The remaining notes are on the crystal's structure and ground state.", "The crystal's relaxation began in space group R-3m with 16 atoms in the primitive cell, and didn't keep that symmetry.", "Against the structure on which the magnetic orders were first compared, the lowest one's relaxation shifts atoms by up to 0.17 Å."]}, "run_times": {"this_property": ["HSE06 single point with band energies, 3 runs (32 atoms, 24 k-points, spin-polarised): from 3.5 min to 6.7 min (both of those: bands at 9 k-points) on 32 vCPUs (Intel Xeon), summing to 16 min.", "PBEsol+U single point, 2 runs (32 atoms, 4 k-points, spin-polarised): 28 to 49 s each on 4 vCPUs (Intel Xeon).", "PBEsol+U search for the lowest filling of the orbitals (32 atoms, 4 k-points, spin-polarised, light settings): 6.0 min on 4 vCPUs (Intel Xeon).", "Together these used 9.0 vCPU-hours."]}}